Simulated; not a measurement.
{"formula": "Na2MgInF7", "space_group": "Pnma", "property": "elastic stiffness", "method": {"name": "r²SCAN, from the stresses under strains of about 1% with the atoms relaxed, at 0 K", "program": "dft", "known_error": "In our tests of r²SCAN on semiconductors and insulators without moments, the bulk modulus was typically 6% from the measured one (167 crystals), and the shear modulus 4%, mostly too high (57)."}, "notes": ["The constants are the independent ones, in Voigt's notation, with x along a and y in the plane of a and b.", "The first three moduli are a polycrystal's, as Hill's means of Reuss's and Voigt's bounds, and they give the sound speeds and the Debye temperature. The hydrostatic bulk modulus is a single crystal's, in the limit of zero pressure. The minimum conductivity is Cahill's estimate of what vibrations alone would carry in the same solid fully disordered, at high temperature, and isn't the crystal's.", "An elastically stable crystal can still have unstable vibrations.", "The remaining notes are on the crystal's structure and ground state.", "The gap of a halide in r²SCAN is typically 25 to 35% too narrow, by our tests."], "caution": "The crystal's structure or ground state is in some doubt; see the notes after the results.", "structure": {"cell": {"a": 10.229, "b": 7.282, "c": 7.459}, "sites": [["Na", "4a", 0, 0, 0], ["Na", "4c", 0.232, 0.25, 0.2584], ["Mg", "4b", 0, 0, 0.5], ["In", "4c", 0.2263, 0.25, 0.7321], ["F", "4c", 0.0661, 0.25, 0.4872], ["F", "4c", 0.1367, 0.25, 0.9836], ["F", "4c", 0.3451, 0.25, 0.5101], ["F", "8d", 0.1248, -0.007, 0.704], ["F", "8d", 0.1353, 0.5538, 0.3207]], "relaxed_in": "r²SCAN", "starting_structure": "a measured one from the Crystallography Open Database"}, "values": {"bulk_modulus_GPa": 57.2, "shear_modulus_GPa": 36.5, "young_modulus_GPa": 90.3, "poisson_ratio": 0.24, "elastically_stable": true, "elastic_constants_GPa": {"C11": 109, "C12": 33.7, "C13": 32.3, "C22": 115, "C23": 35.0, "C33": 91.2, "C44": 39.3, "C55": 34.0, "C66": 38.6}, "density_g_per_cm3": 3.8, "hydrostatic_bulk_modulus_GPa": 56.9, "bulk_modulus_bounds_GPa": [56.9, 57.5], "shear_modulus_bounds_GPa": [36.3, 36.7], "universal_anisotropy_index": 0.06, "bulk_over_shear_modulus": 1.57, "young_moduli_along_x_y_z_GPa": [93.4, 96.7, 75.6], "linear_compressibilities_along_x_y_z_per_TPa": [5.53, 4.92, 7.12], "longitudinal_sound_speed_km_per_s": 5.28, "transverse_sound_speed_km_per_s": 3.1, "mean_sound_speed_km_per_s": 3.43, "debye_temperature_K": 439, "minimum_lattice_thermal_conductivity_W_per_m_K": 1.2}, "ground_state": {"method": "r²SCAN", "program": "dft", "energy_above_hull_meV_per_atom": 0, "magnetic_order": "none"}, "notes_on_the_results": {"notes": ["The remaining notes are on the crystal's structure and ground state.", "The crystal's relaxation moved far from the starting structure."]}, "run_times": {"this_property": ["r²SCAN relaxation in a fixed cell for the elastic constants, 7 runs (44 atoms, 36 k-points): from 16 s (1 step) to 40 s (6 steps) on 16 vCPUs, summing to 3.4 min."]}}